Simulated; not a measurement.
{"formula": "Te2SO4F6", "space_group": "P2_12_12_1", "property": "electric field gradients and quadrupole couplings", "method": {"name": "r²SCAN", "program": "dft", "known_error": "In our tests on 74 crystals, 83 quadrupole couplings of various elements lay typically 10% from the measured ones, and within 25% four times in five, though small ones can be far off."}, "notes": ["The gradients are for atoms at rest. Vzz is the tensor's principal value of largest size. A coupling is the size of eQVzz/h, for the isotope's tabulated quadrupole moment Q (Stone, IAEA, INDC(NDS)-0833, 2021). A site's number counts its element's sites in the structure's order.", "Spin–orbit coupling is left out, which can move the gradients at and beside Te. In our tests it moved some heavy elements' by next to nothing, and Bi's in Bi₂Se₃ by over half.", "The remaining notes are on the crystal's structure and ground state.", "The gap in r²SCAN is typically 20 to 30% too narrow, by our tests.", "With spin–orbit coupling a gap in r²SCAN is usually too narrow, so it needn't be nearer the real one than the gap without."], "caution": "The crystal's structure or ground state is in some doubt; see the notes after the results.", "values": {"sites": {"Te1": {"Vzz_1e21_V_per_m2": -45.8, "asymmetry": 0.08}, "Te2": {"Vzz_1e21_V_per_m2": -45.0, "asymmetry": 0.05}, "S": {"Vzz_1e21_V_per_m2": -0.74, "asymmetry": 0.18, "isotope": "33S", "quadrupole_coupling_size_MHz": 1.25, "highest_NQR_line_MHz": 0.628}, "O1": {"Vzz_1e21_V_per_m2": 14.7, "asymmetry": 0.32, "Vzz_axis": "towards a neighbouring S", "isotope": "17O", "quadrupole_coupling_size_MHz": 9.11, "highest_NQR_line_MHz": 2.68}, "O2": {"Vzz_1e21_V_per_m2": 14.3, "asymmetry": 0.31, "Vzz_axis": "towards a neighbouring S", "isotope": "17O", "quadrupole_coupling_size_MHz": 8.88, "highest_NQR_line_MHz": 2.61}, "O3": {"Vzz_1e21_V_per_m2": 14.5, "asymmetry": 0.11, "Vzz_axis": "towards a neighbouring S", "isotope": "17O", "quadrupole_coupling_size_MHz": 8.96, "highest_NQR_line_MHz": 2.68}, "O4": {"Vzz_1e21_V_per_m2": 13.5, "asymmetry": 0.4, "Vzz_axis": "towards a neighbouring S", "isotope": "17O", "quadrupole_coupling_size_MHz": 8.38, "highest_NQR_line_MHz": 2.44}, "F1": {"Vzz_1e21_V_per_m2": 18.3, "asymmetry": 0.07}, "F2": {"Vzz_1e21_V_per_m2": 15.5, "asymmetry": 0.07}, "F3": {"Vzz_1e21_V_per_m2": 15.9, "asymmetry": 0.09}, "F4": {"Vzz_1e21_V_per_m2": 16.4, "asymmetry": 0.1}, "F5": {"Vzz_1e21_V_per_m2": 19.0, "asymmetry": 0.04}, "F6": {"Vzz_1e21_V_per_m2": 16.1, "asymmetry": 0.04}}}, "structure": {"cell": {"a": 9.019, "b": 9.086, "c": 9.698}, "sites": [["Te", "4a", 0.0446, 0.1529, 0.0336], ["Te", "4a", 0.0632, 0.6724, 0.9165], ["S", "4a", 0.1597, 0.4589, 0.2165], ["O", "4a", 0.0445, 0.3508, 0.1754], ["O", "4a", 0.1327, 0.5081, 0.3604], ["O", "4a", 0.1586, 0.5865, 0.1229], ["O", "4a", 0.1915, 0.6108, 0.7138], ["F", "4a", -0.0067, 0.9766, 0.6027], ["F", "4a", 0.0857, 0.9704, 0.9406], ["F", "4a", 0.0656, 0.2213, 0.7298], ["F", "4a", 0.1057, 0.2005, 0.4721], ["F", "4a", 0.1515, 0.0767, 0.1805], ["F", "4a", 0.2297, 0.2195, 0.9672]], "relaxed_in": "r²SCAN", "starting_structure": "a calculated one from the Materials Project"}, "ground_state": {"method": "r²SCAN", "program": "dft", "energy_above_hull_meV_per_atom": 0, "magnetic_order": "none"}, "notes_on_the_results": {"notes": ["By Löwdin's projections, O1's p orbital along the axis of Vzz holds 1.43 electrons, and the two across it 1.79 each on average; O2's p orbital along the axis of Vzz holds 1.43 electrons, and the two across it 1.79 each on average; O3's p orbital along the axis of Vzz holds 1.44 electrons, and the two across it 1.79 each on average. These counts move charge from anions to cations, so they compare only between sites with like neighbours, and to about 0.03 electron. In our tests such counts followed large changes of a gradient, but not always those of about 10%.", "The remaining notes are on the crystal's structure and ground state.", "The ground state's band edges weren't searched for again with spin–orbit coupling, so its gap with that may be too wide."]}, "run_times": {"this_property": ["r²SCAN single point with electric field gradients (52 atoms, 54 k-points): 44 s on 16 vCPUs (AMD EPYC).", "r²SCAN single point (52 atoms, 54 k-points): 59 s on 16 vCPUs (AMD EPYC).", "Together these used 27 vCPU-minutes."]}}